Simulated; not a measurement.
{"series": "Core levels after adsorption of O on hydroxylated (0001) faces of semiconductors", "what_changes": "the compound", "about": "These values are gathered from the members' own records, and the series may have further members that aren't given here. A pair of members is compared in the methods that have both. The methods disagree on it if two put it in opposite orders, each by more than any stated margin, and it's otherwise too close to tell if one is within that margin. Signs are counted likewise. A percentage is null where the mean size is within the margin. Agreement between methods doesn't show that they're right.", "quantities": [{"quantity": "O 1s binding energy from the clean face's vacuum level, in eV", "methods_and_checks": ["Plane-wave PAW DFT in VASP 6.6.1, as the difference of total energies with and without a core hole, corrected on a surface for the hole's periodic images. Each functional takes the same structure, which r²SCAN+rVV10 in our DFT code relaxed, mostly from a learned potential's proposal. Each element's binding energies are tied to one measured line, so the functionals' agreement on their size shows little, and it's their changes between members that test them. The runs have a frozen core, and on our test molecules r²SCAN's 2p shifts of Al, Si, P and S were on average 6 to 7% larger than all-electron PySCF's, by up to 0.6 eV, and some metals' were off by as large a share or more. A small shift whose initial- and final-state parts nearly cancel can be off by a larger one. A member with unlike atoms of an element gives the sort that its note names. Unless the quantity names an element, that atom can be of another element from one member to the next, as the one that binds comes first. Outside metals each face has its own zero, its vacuum level, so a change of binding energy between faces includes that of their potentials, and spectra wouldn't show it as it stands. Members can differ in their site and coverage, and their own records have the known errors."], "members": [{"member": "4H-SiC(0001), with one OH on each top Si atom", "note": "1s of O, bonded to O of the surface; its own record has a doubt. Its energy was slow to settle, probably as electrons drifted into a level that the hole pulls down, so every functional's value may include some or all of that transfer.", "r²SCAN": 536.27, "HSE06": 536.56, "PBEsol": 536.3}, {"member": "hydroxylated wurtzite ZnO(0001), with 5.6 bridging OH per nm²", "note": "1s of O, bonded to O and 2 Zn of the surface; its own record has a doubt. Its energy was slow to settle, probably as electrons drifted into a level that the hole pulls down, so every functional's value may include some or all of that transfer.", "r²SCAN": 534.74, "HSE06": 534.83, "PBEsol": 534.87}], "agreement": {"margin": 0.1, "all methods": {"on_each_member's_sign": {"agree": 2, "disagree": 0}, "on_each_pair's_order": {"agree": 1, "disagree": 0}}, "HSE06 against r²SCAN": {"on_each_member's_sign": {"agree": 2, "disagree": 0}, "on_each_pair's_order": {"agree": 1, "disagree": 0}, "mean_difference": 0.19, "mean_absolute_difference_as_percent_of_the_mean_size": 0.0, "mean_absolute_difference_in_changes_between_members_as_percent_of_their_mean_size": 13.1}, "PBEsol against r²SCAN": {"on_each_member's_sign": {"agree": 2, "disagree": 0}, "on_each_pair's_order": {"agree": 1, "disagree": 0}, "mean_difference": 0.08, "mean_absolute_difference_as_percent_of_the_mean_size": 0.0, "mean_absolute_difference_in_changes_between_members_as_percent_of_their_mean_size": 6.5}}}]}